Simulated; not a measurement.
{"formula": "Mg6IrPd2", "space_group": "P-3m1", "property": "Bader charges", "method": {"name": "r²SCAN, with Bader's analysis of the density", "program": "our DFT code", "known_error": "In our tests on over 100 crystals, our DFT code's and VASP's mean charges of an element differed by 0.01 e in the median, and by about 0.3 e at most, in perchlorates, where our DFT code's match a calculation with all the electrons."}, "notes": ["Sites are numbered by element in the order of the structure's list, and are given only where an element's atoms differ by 0.05 e or more.", "A Bader charge is not an oxidation state: in a salt it's usually smaller, and in an alloy it also counts how the atoms share the space.", "Our own script averages the atoms' charges, and gives any maximum of the density on a bond between two like atoms of a non-metal or metalloid to those atoms.", "Electrons between the atoms, as in an electride, count as an atom's unless the density has a maximum there.", "The values leave out spin–orbit coupling."], "structure": {"cell": {"a": 4.563, "c": 8.55}, "sites": [["Mg", "2c", 0, 0, 0.2988], ["Mg", "2d", "1/3", "2/3", 0.0852], ["Mg", "2d", "1/3", "2/3", 0.4373], ["Ir", "1a", 0, 0, 0], ["Pd", "2d", "1/3", "2/3", 0.7598]], "relaxed_in": "r²SCAN", "starting_structure": "a calculated one from the Alexandria database"}, "values": {"mean_charges_e": {"Mg": 1.48, "Ir": -2.67, "Pd": -3.09}, "charges_of_unlike_sites_e": {"Mg1": 1.48, "Mg2": 1.58, "Mg3": 1.37}, "mean_basin_volumes_Å3": {"Mg": 6.7, "Ir": 33.5, "Pd": 40.2}}, "ground_state": {"method": "r²SCAN", "program": "our DFT code", "energy_above_hull_meV_per_atom": 84, "magnetic_order": "none"}, "run_times": {"this_property": ["Our DFT code, r²SCAN single point with Bader charges (9 atoms, 726 k-points): 21 s on 4 vCPUs (AMD EPYC)."]}}